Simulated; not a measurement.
{"series": "The hops that limit the travel of guests with a vacancy of Cd in zinc-blende CdTe, at the charge -3", "what_changes": "the guest", "about": "These values are gathered from the members' own records, and the series may have further members that aren't given here. A pair of members is compared in the methods that have both. The methods disagree on it if two put it in opposite orders, each by more than any stated margin, and it's otherwise too close to tell if one is within that margin. Signs are counted likewise. A percentage is null where the mean size is within the margin. Agreement between methods doesn't show that they're right.", "quantities": [{"quantity": "the migration volume, in Å³", "methods_and_checks": ["Plane-wave PAW DFT, from supercells' stresses, with each method on its own lattice. This kind missed its check against measurements. The main methods missed five measured migration volumes, all small, by 93% of their mean size on average. Only one was in a host with a gap, germanium, where r²SCAN has the right sign but over twice the size. No saddle's anisotropy was checked. A migration volume can depend on the supercell's size, mostly in oxides and Ge. In r²SCAN a larger supercell changed 13 of 77 migration volumes by over 10% and 0.5 Å³, with a median of 19% among those. Ten of them were among the 32 in oxides, and two among the five in Ge."], "members": [{"member": "Cu on a site of Cd paired with a vacancy of Cd", "note": "The atom that moves most is Cu. The guest and the vacancy have formal charges of one sign, so the pair may not stay together.", "r²SCAN": 5.3, "HSE06": 6.6, "PBEsol": 1.4}, {"member": "Li on a site of Cd paired with a vacancy of Cd", "note": "The atom that moves most is Cd. The guest and the vacancy have formal charges of one sign, so the pair may not stay together.", "r²SCAN": -5.2, "HSE06": -3.9, "DD-r²SCAN": -5.0}], "agreement": {"margin": 0.7, "all methods": {"on_each_member's_sign": {"agree": 2, "disagree": 0}, "on_each_pair's_order": {"agree": 1, "disagree": 0}}, "HSE06 against r²SCAN": {"on_each_member's_sign": {"agree": 2, "disagree": 0}, "on_each_pair's_order": {"agree": 1, "disagree": 0}, "mean_difference": 1.3, "mean_absolute_difference_as_percent_of_the_mean_size": 24.8, "mean_absolute_difference_in_changes_between_members_as_percent_of_their_mean_size": 0.0}}}]}